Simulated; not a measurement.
{"formula": "ZnCrN2", "space_group": "Pna2_1", "property": "plasma frequency and Fermi velocity", "method": {"name": "r²SCAN", "program": "The DFT code and BoltzTraP2 26.3.1", "known_error": "In our tests on 28 metals, its plasma frequencies missed the measured ones by 13% in the median and were mostly too high, most of all in the magnets Fe and FeSn, at 1.7 and 2.6 times the measured."}, "notes": ["BoltzTraP2 interpolated the bands from 3562 irreducible k-points. The sums over the Fermi surface are at 300 K, without spin–orbit coupling. The plasma frequency is Drude's, unscreened. All electrons are taken to have one mean free path λ, which isn't calculated. Correlations that make electrons heavier are left out.", "These are the figures of the magnetic order that is given, and can change much with that order.", "The remaining notes are on the crystal's structure and ground state.", "r²SCAN can give a metal moments that are too large, or that the real one lacks, and can choose the wrong order."], "caution": "Some of these results are doubtful; see the notes after them.", "values": {"plasma_frequency_eV": 0.75, "rms_fermi_velocity_1e5_m_per_s": 1.74, "resistivity_times_mean_free_path_1e-16_ohm_m2": 186, "lowest_plasma_frequency_eV": 0.51, "highest_plasma_frequency_eV": 0.93, "resistivity_times_mean_free_path_along_best_axis_1e-16_ohm_m2": 142, "resistivity_times_mean_free_path_along_worst_axis_1e-16_ohm_m2": 300, "spin_polarisation_of_current_percent": 100}, "structure": {"cell": {"a": 5.511, "b": 6.328, "c": 5.162}, "sites": [["Zn", "4a", 0.0891, 0.122, 0], ["Cr", "4a", 0.076, 0.6268, 0.0025], ["N", "4a", 0.0667, 0.612, 0.641], ["N", "4a", 0.1007, 0.1394, 0.6058]], "relaxed_in": "r²SCAN", "starting_structure": "a calculated one from the Materials Project"}, "ground_state": {"method": "r²SCAN", "program": "dft", "energy_above_hull_meV_per_atom": 57, "magnetic_order": "ferromagnetic"}, "notes_on_the_results": {"notes": ["The plasma frequency is 0.93 eV along a, 0.75 along c and 0.51 along b, with a root mean square of 0.75.", "The resistivity times λ is 142 × 10⁻¹⁶ Ω m² along a, 172 along c and 300 along b, with a harmonic mean of 186.", "The mean plasma frequency is 0.75 eV for the majority spin and 0.00 eV for the minority spin, which add in squares. In these sums the two spins have 0.08 and 0.00 states per eV and atom. With one relaxation time, the current's spin polarisation is 100%, in favour of the majority spin.", "In this method it has few carriers, whose number rests on a slight overlap of the bands, so these figures are only rough.", "The remaining notes are on the crystal's structure and ground state.", "The ground state's bands, in r²SCAN, touch or overlap only slightly, and that functional can close a real gap."]}, "run_times": {"this_property": ["r²SCAN single point with band energies, 14 runs (16 atoms, 490 k-points, spin-polarised): from 32 s (bands at 84 k-points) to 2.9 min (bands at 712 k-points) on 16 vCPUs (AMD EPYC), summing to 20 min.", "BoltzTraP2, band interpolation and Boltzmann transport, 4 runs (16 atoms, 5 bands): from 3 s (84 irreducible k-points) to 10 s (1,287 irreducible k-points) on 4 vCPUs, summing to 20 s.", "BoltzTraP2, band interpolation and Boltzmann transport (16 atoms, 5 bands, 3,562 irreducible k-points): 36 s on 32 vCPUs (Intel Xeon).", "Together these used 5.7 vCPU-hours."]}}